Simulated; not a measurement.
{"formula": "FeAs4", "space_group": "C222_1", "property": "point defect", "of": {"defect": "Si on As's site", "site": ["As", "8c", 0.2189, 0.4772, 0.7022]}, "method": {"name": "DD-RSH-CAM supercell at one k-point, with the atoms held where r²SCAN left them after a search in PBEsol, and corrected for its size", "program": "VASP 6.6.1, with our DFT code for the band gap and the permittivities, and pydefect 0.10.1 for the correction", "known_error": "Four deep acceptors' levels were 0.4 to 1.2 eV deeper than measured."}, "notes": ["Charges from +1 to −1 were calculated, in a supercell of 60 atoms whose images lie 11.0 Å apart. There, at one mean-value k-point, away from Γ, VASP relaxed nine defect structures with PBEsol, and then, with r²SCAN, the best at each charge that the defect held. A relaxation stops, often at its first step in the second functional, once it is predicted to gain under 4 meV more in the first or 8 meV in the second, and that gain is counted. One that runs out of steps may have up to 50 meV left. The size correction (after Kumagai and Oba) uses a static permittivity of 28 to 33 by axis. Of two sites it is on the one that is lowest at a charge of −1, by 0.40 eV in PBEsol. Its other charges were started only there, and on another site its levels may differ.", "The remaining notes are on the crystal's structure and ground state.", "r²SCAN puts the magnetic metals Cr, Fe and Co too low in energy beside many of their compounds, so one that has been made can seem unstable, most of all where that element is among its competing phases."], "caution": "Some of these results are doubtful; see the notes after them.", "structure": {"cell": {"a": 5.389, "b": 10.97, "c": 5.931}, "sites": [["Fe", "4b", 0, 0.1787, 0.25], ["As", "8c", 0.1815, 0.1881, 0.6242], ["As", "8c", 0.2189, 0.4772, 0.7022]], "relaxed_in": "r²SCAN", "starting_structure": "a calculated one from the Alexandria database"}, "values": {"host_band_gap_eV": 1.1, "stable_charges": null, "transition_levels": null}, "ground_state": {"method": "r²SCAN", "program": "our DFT code", "energy_above_hull_meV_per_atom": 30, "magnetic_order": "none"}, "notes_on_the_results": {"notes": ["VASP then ran DD-RSH-CAM on two of the defect's structures and on the perfect cell, with the atoms held. Those are the states that were stable in r²SCAN or might become so, and the hybrid hasn't tested any other charge. The valence-band top is the perfect cell's highest level, moved by r²SCAN's step from its k-point to the true top, and the gap of 1.1 eV is DD-RSH-CAM's by our DFT code. DD-RSH-CAM's share of exact exchange falls from 100% at short range to 4% at long range, which is the inverse of the crystal's electronic permittivity, and is half way between at 0.4 Å. Where a band edge is made of d levels whose shell isn't full, DD-RSH-CAM's gap can be far too wide: by 1 to 3 eV in the monoxides from MnO to NiO (Liu et al., 2020, J. Phys.: Condens. Matter 32, 015502). In our tests it is 0.7 eV too wide in TiO₂, whose shell is empty, and in LiCoO₂, whose cobalt has no moment, it is 6.5 eV where HSE06 gives 4.2.", "The defect seems to be neutral at every Fermi level, with no level found in the gap. No positive state was found to be stable in the gap. No negative state was found to be stable in the gap.", "Counting from the valence-band top, the study from r²SCAN's energies, in HSE06's gap of 1.5 eV, has (0/−1) shallow, about 0.016 eV from the valence-band top by a hydrogen-like model.", "At a charge of 0, with one unpaired electron and 60% of the atoms' spin on one Fe, it has 1 Fe at 2.24 Å and 3 As at 2.37 to 2.46 Å, where As had 1 Fe at 2.30 Å and 3 As at 2.43 to 2.59 Å.", "At a charge of 0, DD-RSH-CAM leaves a force of 1.6 eV/Å, net of any in the perfect cell, on an atom, so that state might gain up to some tenths of an eV by relaxing.", "At a charge of 0 the host's own atoms have taken moments in the hybrid, which the runs without spin lack. That can make it far too stable, so these levels and energies can't be trusted.", "In our runs such a defect very seldom keeps an odd electron at every Fermi level, so another stable charge and its level may well have been missed. Only the nearest neighbours are listed, so longer bonds may be left out.", "The remaining notes are on the crystal's structure and ground state.", "Another structure of this formula, one built by analogy with a form of FeP₄, in space group C2/c, lies 13 meV per atom below the crystal.", "At its size, the gap in r²SCAN is typically 20 to 40% too narrow, by our tests, and can be under half the real one."]}, "run_times": {"this_property": ["Our DFT code, r²SCAN DFPT permittivity and Born charges with their ground state (10 atoms, 240 k-points, further k-points of its own for the field's response): 88 s on 16 vCPUs (Intel Xeon).", "Our DFT code, RPA@r²SCAN dielectric matrix at one q-point with its ground state (10 atoms, 4 k-points, 731 empty bands, 150 eV screening cutoff): 20 s on 16 vCPUs (Intel Xeon).", "Our DFT code, DD-RSH-CAM single point (10 atoms, 90 k-points): 2.1 min on 16 vCPUs (Intel Xeon).", "Our DFT code, DD-RSH-CAM's screened stand-in single point with band energies (10 atoms, 90 k-points, bands at 10 k-points): 5.3 min on 16 vCPUs (Intel Xeon).", "Our DFT code, r²SCAN single point (10 atoms, 72 k-points): 19 s on 4 vCPUs (Intel Xeon).", "Our DFT code, HSE06 single point with band energies (10 atoms, 90 k-points, bands at 10 k-points): 3.8 min on 16 vCPUs (Intel Xeon).", "Our DFT code, r²SCAN single point with band energies (10 atoms, 135 k-points, bands at 4 k-points): 19 s on 4 vCPUs (Intel Xeon).", "Our DFT code, r²SCAN DFPT Γ-point phonons, permittivity and Born charges with their ground state (10 atoms, 240 k-points, further k-points of its own for the field's response): 72 s on 16 vCPUs (Intel Xeon).", "pydefect, finite-size charge corrections, 9 runs: 2 to 3 s each on 4 vCPUs (AMD EPYC), summing to 21 s.", "Its runs, timed or not, include those on the perfect crystal, and the semilocal search for the defect's structures."]}}